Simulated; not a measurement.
{"formula": "NbMn", "space_group": "Pm-3m", "property": "optical response and colour of a metal", "method": {"name": "r²SCAN", "program": "dft", "known_error": "In our tests on 21 metals, its reflectance near 633 nm missed the measured one by 4 percentage points in the median, but by 19 to 28 in copper, TiN and AuAl₂, and in an earlier test by 38 in VN."}, "notes": ["The spectrum is that of independent particles, without local fields or spin–orbit coupling. The free electrons' damping isn't calculated, but taken as 0.1 eV. The transitions between bands are smeared by 0.1 eV, and their lifetimes, which would smooth peaks and dips, are left out.", "A reflectance is a flat surface's at normal incidence, and the colour is that of its mirror reflection in daylight. They and ε are means over polarisations. The film is free-standing and has that mean ε, and the sunlight is AM1.5G. The sphere is far smaller than the wavelength, and a value for a range is a mean over photon energy.", "The lowest plasmon is taken as the first energy at which ε₁ rises through zero with an ε₂ under 2, or under 5 if that zero is sharp. The strongest peak of energy loss can lie far higher. Over 8 eV ε₁ often grazes zero, so the plasmon can be many eV wide, and another zero could have counted. Its energy hasn't been tested against measurement."], "structure": {"cell": {"a": 3.051}, "sites": [["Nb", "1a", 0, 0, 0], ["Mn", "1b", 0.5, 0.5, 0.5]], "relaxed_in": "r²SCAN", "starting_structure": "a calculated one, made by putting other elements into a structure from the Materials Project or the Crystallography Open Database and relaxing it with the learned potential PET-OMat"}, "values": {"unscreened_plasma_energy_of_free_electrons_eV": 5.2, "lowest_plasmon_eV": 11.1, "interband_onset_eV": null, "reflectance_percent": {"450 nm": 62, "550 nm": 64, "633 nm": 64, "650 nm": 63}, "permittivity_at_633_nm": {"ε1": 19, "ε2": 49}, "interband_ε2": {"0.5 eV": 5.1, "0.75 eV": 4.0, "1 eV": 15, "1.25 eV": 26, "1.5 eV": 36, "2 eV": 50, "3 eV": 30, "5 eV": 19}, "colour_CIELAB": {"L*": 84, "a*": -1, "b*": 2, "C*": 2}, "sunlight_absorbed_by_an_opaque_piece_percent": 40, "daylight_through_a_10_nm_film_percent": 8, "absorption_of_a_small_sphere_in_water_um2_per_um3": {"400 to 700 nm": 6.9, "700 to 1350 nm": 2.1}, "mean_interband_ε2_from_800_to_2500_nm": 17}, "ground_state": {"method": "r²SCAN", "program": "dft", "energy_above_hull_meV_per_atom": 62, "magnetic_order": "none"}, "notes_on_the_results": {"notes": ["The mean ε₁ first rises through zero at 0.75 eV, but with an ε₂ of 10 that is too damped to count as a plasmon. The lowest zero that is sharp, or has little loss, is the plasmon at 11.10 eV.", "Up to 8 eV, the mean ε₂ of the transitions between bands has a local peak of 50 at 2.0 eV. It is already over 1 at 0.3 eV, the lowest energy that is looked at, so no onset is given. A clear window, in which it stays under 1 just above the plasmon, is looked for only where the plasmon lies under 5 eV.", "Between 0.5 and 5 eV, a small sphere of it in water absorbs with its most prominent peak at 0.73 eV, where its cross-section for each volume is 7.7 μm² per μm³ and ε is −3.5 + 10i. By 5 eV that cross-section has risen further, to 22. The sphere's plasmon needs ε₁ near −3.5 and a small ε₂.", "The remaining notes are on the crystal's structure and ground state.", "Another structure of this formula, one built by analogy with a form of NbFe, in space group R-3m, lies 47 meV per atom below the crystal."]}, "run_times": {"this_property": ["r²SCAN single point with independent-particle optics (2 atoms, 2,048 k-points, 35 bands, k·p interpolation between the k-points): 16 s on 4 vCPUs (AMD EPYC)."]}}